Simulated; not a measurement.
{"formula": "MgTiCo2", "space_group": "P4/mmm", "property": "magnetic ground state among collinear orders", "method": {"name": "r²SCAN", "program": "dft", "known_error": "On metals of V to Ni other than oxides and halides in our tests, it told rightly whether a magnet has a net moment or is an antiferromagnet in 82 of 96, made strong magnets' net moments 14% too large on average, and gave moments to 13 of 22 that have no magnetic order. Its competing phases and elements may have used any of our builds. Put on one zero, their energies agreed within 0.13 meV per atom in nine of ten, but about one magnetic run in fifty ended in another state."}, "notes": ["The moments are spins alone, and a site's is that within a sphere whose radius is about 0.4 of its atom's shortest bond.", "r²SCAN puts the magnetic metals Cr, Fe and Co too low in energy beside many of their compounds, so one that has been made can seem unstable, most of all where that element is among its competing phases.", "Plain r²SCAN's moments in the antiferromagnetic metals that we tested were about right where the measured ones are large, but 1 to 2 μB too high where those are about 2 μB or less. Plain r²SCAN also gives moments, small or large, to many metals that have no magnetic order."], "caution": "Some of these results are doubtful; see the notes after them.", "values": {"magnetic_order": "antiferromagnetic", "kind_of_order_is_decided_in_this_method": true, "net_moment_μB_per_formula_unit": 0.0, "site_moments_μB": {"Co": [1.14, -1.14]}, "list_of_orders": [{"order": "the ground state's order (spins opposed in all of the Co–Co pairs at 2.76 Å, none at 2.95 Å and all at 3.35 Å)", "energy_meV_per_magnetic_atom": -73}, {"order": "spins opposed in all of the Co–Ti pairs at 2.50 Å, none of the Co–Co pairs at 2.76 Å, none at 2.95 Å and all at 3.35 Å (0.4 μB on Ti)", "energy_meV_per_magnetic_atom": -45}, {"order": "spins opposed in none of the Co–Co pairs at 2.76 Å, half at 2.95 Å and all at 3.35 Å", "energy_meV_per_magnetic_atom": -36}, {"order": "Co opposed to Ti (spins opposed in all of the Co–Ti pairs at 2.50 Å, none of the Co–Co pairs at 2.76 Å, none at 2.95 Å and none at 3.35 Å) (0.4 μB on Ti and 0.8 μB on Co)", "energy_meV_per_magnetic_atom": 0}]}, "structure": {"cell": {"a": 3.002, "c": 6.014}, "sites": [["Mg", "1a", 0, 0, 0], ["Ti", "1b", 0, 0, 0.5], ["Co", "2h", 0.5, 0.5, 0.2739]], "relaxed_in": "r²SCAN", "starting_structure": "a calculated one from the Alexandria database"}, "ground_state": {"method": "r²SCAN", "program": "dft", "energy_above_hull_meV_per_atom": 35}, "notes_on_the_results": {"notes": ["By their coarse meshes of k-points, the list's energies can be several meV off.", "Learned potentials relaxed some other structures of this formula and put them higher, and DFT didn't calculate them, so one may still be lower.", "Spins are opposed in all of the Co–Co pairs at 2.72 Å and in none at 3.00 Å. The spins form alternating (001) layers, 2.7 to 3.3 Å apart.", "This is the lowest state found from 14 collinear starts. The list's distances and energies, per Co, are from rougher runs with fewer k-points, on the structure relaxed from parallel spins. With the two compared states relaxed and with the full k-points, this state lies 82 meV per Co below the state that parallel spins led to. Some spins of a parallel start turned over by themselves, so there is no relaxed parallel state to compare with. The list leaves out further states, from −20 up."]}}